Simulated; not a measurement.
{"formula": "Bi2RuO5", "space_group": "P2_1/c", "property": "orbital make-up of the electronic states", "method": {"name": "r²SCAN, with Löwdin's projections of the states", "program": "our DFT code", "known_error": "In our tests on 61 crystals, our DFT code and VASP agreed within 0.05 eV on a centre and 1 point on a share nine times in ten, but another choice of orbitals often changes a share by 10 to 60% of itself, and typically moves a centre by 0.1 eV, or by 0.3 for an early metal's d and 0.7 for a metal's p."}, "notes": ["Our DFT code projects the states on free atoms' orbitals, made orthogonal by Löwdin's method, and our own script averages over energy, so counts and shares are approximate.", "A shell's centre is the mean energy of the middle 80% of its filled states, over all its element's atoms, and its marks are the means around their 10% and 90% points. Its count includes its share of the bonds, so a formally empty shell has one too.", "What a shell has below the lowest energy that is counted, as in the 2s bands of N, O and F, is left out, so its count can be short.", "Energies are from the valence-band top, and states are counted down to −12 eV, or −17 for Bi 6s. A shell may have gaps between its marks, so its centre is a mean and needn't be a level. Weight in a distant band can pull a mark far out, and the centre too.", "The shares of the highest filled and the lowest empty state are means over any states that are degenerate with them. Those within 0.3 eV can differ, since a flatter band nearby can outweigh that state.", "The rest of the states lies in shells that aren't named, such as most elements' outer s, or in no orbital, as between the atoms. Most metals' empty p shells aren't projected on, so their neighbours' counts and shares take in part of that weight.", "These states are calculated without spin–orbit coupling, which would split Bi 6p.", "The remaining notes are on the crystal's structure and ground state.", "The magnetic orders were compared without spin–orbit coupling, which is strong on Ru, and can change which is lowest.", "r²SCAN can choose the wrong magnetic order, or give one to a crystal that really has none."], "caution": "The crystal's structure or ground state is in some doubt; see the notes after the results.", "structure": {"cell": {"a": 3.898, "b": 15.316, "c": 7.91, "beta": 94.2}, "sites": [["Bi", "4e", 0.1776, 0.2457, 0.3223], ["Bi", "4e", 0.2526, 0.5762, 0.8684], ["Ru", "4e", 0.2396, 0.567, 0.4169], ["O", "4e", 0.1378, 0.1717, 0.5794], ["O", "4e", 0.1958, 0.5027, 0.2081], ["O", "4e", 0.2377, 0.6419, 0.6286], ["O", "4e", 0.2615, 0.0452, 0.0627], ["O", "4e", 0.2719, 0.6775, 0.2818]], "relaxed_in": "r²SCAN", "starting_structure": "a calculated one from the Alexandria database"}, "values": {"filled_shells": {"Bi 6s": {"electrons_per_atom": 1.7, "centre_eV": -9.71, "lower_mark_eV": -11.4, "upper_mark_eV": -2.4}, "Bi 6p": {"electrons_per_atom": 1.4, "centre_eV": -4.95, "lower_mark_eV": -6.8, "upper_mark_eV": -2.1}, "Ru 4d": {"electrons_per_atom": 5.9, "centre_eV": -3.69, "lower_mark_eV": -7.1, "upper_mark_eV": -0.5}, "O 2p": {"electrons_per_atom": 4.9, "centre_eV": -4.27, "lower_mark_eV": -7.1, "upper_mark_eV": -1.9}}, "shares_within_0.3_eV_of_the_valence_band_top_percent": {"Ru 4d": 69, "O 2p": 23, "Bi 6p": 4, "Bi 6s": 1, "the rest": 3}, "shares_within_0.3_eV_of_the_conduction_band_bottom_percent": {"Ru 4d": 68, "O 2p": 22, "Bi 6p": 7, "Bi 6s": 1, "the rest": 2}, "shares_of_the_highest_filled_state_percent": {"Ru 4d": 63, "O 2p": 31, "Bi 6p": 3, "the rest": 2}, "shares_of_the_lowest_empty_state_percent": {"Ru 4d": 67, "O 2p": 20, "Bi 6p": 11, "the rest": 2}}, "ground_state": {"method": "r²SCAN", "program": "our DFT code", "energy_above_hull_meV_per_atom": 95, "magnetic_order": "antiferromagnetic"}, "notes_on_the_results": {"notes": ["The remaining notes are on the crystal's structure and ground state.", "The crystal's relaxation began in space group Pnma with 32 atoms in the primitive cell, and didn't keep that symmetry.", "One compound that might be among its lowest competing phases, Bi₁₅Ru₁₆O₅₅ (from the Materials Project, space group Cm, with 172 atoms in its primitive cell), went uncalculated, so the energy above the hull may be too low.", "The ground state's band edges weren't searched for again with spin–orbit coupling, so its gap with that may be too wide.", "Without a U, the gap in r²SCAN of a compound with moments on an open d shell can be several times too narrow."]}, "run_times": {"this_property": ["Our DFT code, r²SCAN single point with density of states (64 atoms, 48 k-points, 224-point k-mesh for the density of states, spin-polarised): 54 min on 16 vCPUs (Intel Xeon)."]}}